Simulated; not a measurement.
{"formula": "Zn2In3", "space_group": "P6_3/mmc", "property": "orbital make-up of the electronic states", "method": {"name": "r²SCAN, with Löwdin's projections of the states", "program": "our DFT code", "known_error": "In our tests on 61 crystals, our DFT code and VASP agreed within 0.05 eV on a centre and 1 point on a share nine times in ten, but another choice of orbitals often changes a share by 10 to 60% of itself, and typically moves a centre by 0.1 eV, or by 0.3 for an early metal's d and 0.7 for a metal's p."}, "notes": ["Our DFT code projects the states on free atoms' orbitals, made orthogonal by Löwdin's method, and our own script averages over energy, so counts and shares are approximate.", "A shell's centre is the mean energy of the middle 80% of its filled states, over all its element's atoms, and its marks are the means around their 10% and 90% points. Its count includes its share of the bonds, so a formally empty shell has one too.", "In our tests against measurement (in arXiv:1505.05245 and arXiv:2007.11150), r²SCAN put the d states of Zn and Cd 1.6 to 3.2 eV too high.", "Energies are from the Fermi level, and states are counted down to −17 eV. A shell may have gaps between its marks, so its centre is a mean and needn't be a level. Weight in a distant band can pull a mark far out, and the centre too.", "Densities of states are of both spins, and are converged to about 5%, except beside narrow peaks and in dips. Those at the Fermi level are averaged over about 0.1 eV, so beside a steep edge they take in its tail.", "The rest of the states lies in shells that aren't named, such as most elements' outer s, or in no orbital, as between the atoms. Most metals' empty p shells aren't projected on, so their neighbours' counts and shares take in part of that weight.", "These states are calculated without spin–orbit coupling, which would split In 5p."], "values": {"filled_shells": {"Zn 3d": {"electrons_per_atom": 9.9, "centre_eV": -7.8, "lower_mark_eV": -8.1, "upper_mark_eV": -7.5}, "In 5s": {"electrons_per_atom": 1.4, "centre_eV": -5.2, "lower_mark_eV": -8.7, "upper_mark_eV": -1.4}, "In 5p": {"electrons_per_atom": 2.2, "centre_eV": -3.33, "lower_mark_eV": -7.7, "upper_mark_eV": -0.6}}, "states_at_the_fermi_level_per_eV_per_atom": 0.32, "mean_states_per_eV_per_atom_in_ranges_from_the_fermi_level": {"−1.5 to 0 eV": 0.37, "−0.3 to 0 eV": 0.33, "0 to 0.3 eV": 0.33, "0 to 1.5 eV": 0.34}, "shares_at_the_fermi_level_percent": {"In 5p": 63, "In 5s": 19, "Zn 3d": 1, "the rest": 16}, "states_at_the_fermi_level_per_eV_per_atom_of_its_element": {"Zn 3d": 0.01, "In 5s": 0.1, "In 5p": 0.34}}, "structure": {"cell": {"a": 4.495, "c": 12.833}, "sites": [["Zn", "4f", "1/3", "2/3", 0.1505], ["In", "2b", 0, 0, 0.25], ["In", "4f", "1/3", "2/3", 0.5697]], "relaxed_in": "r²SCAN", "starting_structure": "a guess, made by putting other elements into another crystal's structure, and relaxing or resizing it with learned potentials"}, "ground_state": {"method": "r²SCAN", "program": "our DFT code", "energy_above_hull_meV_per_atom": 15, "magnetic_order": "none"}, "notes_on_the_results": {"notes": ["Within 1.5 eV of the Fermi level the density of states, per eV and atom and averaged over about 0.1 eV, is highest (0.46) at −1.25 eV. Within 1.5 eV of the Fermi level it is lowest (0.30) at −0.35 eV."]}, "run_times": {"this_property": ["Our DFT code, r²SCAN single point with density of states (10 atoms, 243 k-points, 1,445-point k-mesh for the density of states): 11 s on 16 vCPUs (AMD EPYC)."]}}